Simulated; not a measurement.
{"material": "amorphous SiO₂/largely crystalline HfO₂ with an oxide layer of 75% W and 25% Na", "family": "dipole layers between amorphous silica and largely crystalline hafnia", "design": {"dopant": "W", "codopant": "Na", "share": 25}, "added_cations_1e14_per_cm2": {"Na": 1.81, "W": 5.44}, "method": "Learned potentials made this structure. NEP89 quenched the two films, and PET-MAD relaxed them, and then, with every mass set to 25 u, melted the middle of the stack at 5000 K, held it at 3200 K for 4.5 ps, cooled it to 1400 K in 9 ps and then to 100 K, and relaxed it. r²SCAN at 500 eV (PAW, Γ point, dipole correction) then relaxed it for up to 12 steps, towards 0.12 eV/Å. Atoms tagged 0 stayed where the potentials put them, and those tagged 2 moved as one body. The undoped stacks' and crystalline oxides' values were calculated beforehand in the DFT code, with the same PAW files. A threshold shift is the vacuum step of a blank, which is the same stack with a layer of HfO₂, less this stack's.", "check_against_measurements": "This method missed its check: for six elements, differences between mean shifts were 0.32 V off, where 0.25 was allowed and predicting no change gives 0.44. That supports a large change's direction, and not its size. The other quantities are unchecked. No measured shift was compared for Na. No measured shift was compared for W.", "limits": "There is no silicon channel, gate metal or fixed charge, and the layer was put at the interface by hand. The potentials have no explicit long-range electrostatics. PET-MAD's energies favour large dipoles more than r²SCAN's do, so it probably exaggerates differences between layers. The slab's free faces can set its gap. The melt's height is fixed by an assumed volume for each oxide, which the added thickness mostly repeats.", "note": "This is one small glass. Its step scatters from glass to glass by 0.6 to 1.2 V, depending on the layer, so only the mean of many is a prediction. A state's shares are as the DFT code divides it among the atoms, and another division would give other shares.", "zero_of_the_shifts": "The blank only adds HfO₂ to HfO₂, which should shift nothing, yet its vacuum step lies 0.26 ± 0.05 V from that of the stack with no layer, for an unknown cause. So the zero of these shifts is unsure by about that much, and those from the blank were mostly more negative than the measured ones.", "threshold_shift_of_all_cells_V": {"mean": -0.614, "standard_error": 0.08, "cells": 126, "mean_from_the_stack_with_no_layer": -0.355}, "r2SCAN": {"vacuum_step_hafnia_less_silica_eV": -2.272, "slab_gap_eV": 3.096, "highest_filled_state_shares": {"O": 0.95, "Si": 0.05, "Hf": 0.0, "W": 0.0, "Na": 0.0}, "lowest_empty_state_shares": {"O": 0.36, "Si": 0.0, "Hf": 0.03, "W": 0.61, "Na": 0.0}, "threshold_shift_V": 1.321, "largest_force_left_eV_per_angstrom": 0.063, "dopants": {"Na": {"effective_coordination_number": 3.42, "oxygen_bond_angstrom": 2.313, "share_of_its_oxygens_on_Si": 0.43, "share_of_its_oxygens_on_Hf": 0.0}, "W": {"effective_coordination_number": 4.1, "oxygen_bond_angstrom": 1.802, "share_of_its_oxygens_on_Si": 0.04, "share_of_its_oxygens_on_Hf": 0.57}}, "Si_O_Si_bridges": 48, "oxygens_on_one_Si": 1, "O_O_bonds": 0}, "structure_from_the_learned_potentials": {"cell_angstrom": [10.5, 10.5, 30.0], "elements": "O O O O Si O O Si O O O Si O O Si O O Si O O O O O O O O O O Si O Si O Si O O Si O Si O O O O Si O Si O O Si O O Si Si Si O O Si O O O O O Si Si O Si Si O Si Si Si O O O O O O O O O O Hf Hf Hf Hf Hf O Hf O O Hf Hf O O O O O O O O Hf O O O Hf Hf O Hf O O Hf Hf O Hf O O Hf O O O O O O Hf O O Hf Hf Hf O O Hf Hf Hf O Hf O O O O O O O O O W O W O O O W O O Na O O Na W W W O O O O O O O O O O O", "tags": "010000101011000010001100101101100111011101101010101010001111111000110110212121212221211122121222221122121221111222212111122112112111222211111221111111111111111111111111111", "positions_angstrom": [[1.927, 1.31, 7.615], [6.626, 10.187, 11.869], [3.949, 4.829, 5.844], [0.362, 1.265, 5.494], [1.901, 1.433, 5.982], [4.692, 8.739, 5.36], [6.407, 6.079, 12.501], [2.369, 4.428, 5.974], [0.986, 1.318, 12.058], [0.579, 6.617, 7.418], [0.641, 6.468, 11.741], [4.931, 5.403, 12.561], [9.398, 4.539, 7.195], [5.057, 4.369, 8.045], [8.849, 8.543, 6.04], [2.846, 0.21, 5.468], [1.016, 9.102, 11.929], [0.757, 1.27, 8.732], [10.086, 7.746, 5.319], [2.122, 8.178, 5.839], [7.944, 7.857, 11.843], [8.768, 5.344, 11.6], [7.41, 8.107, 5.407], [7.438, 3.297, 8.42], [5.293, 2.724, 9.986], [5.612, 6.641, 6.654], [4.852, 7.844, 9.428], [2.371, 7.732, 10.192], [5.364, 5.053, 6.614], [0.428, 3.898, 11.851], [4.439, 2.678, 11.347], [6.166, 9.104, 7.478], [8.04, 3.655, 6.943], [2.856, 2.996, 11.236], [0.034, 5.14, 9.53], [8.762, 8.076, 9.185], [9.86, 1.13, 7.927], [0.317, 10.464, 11.409], [4.474, 1.138, 11.927], [0.817, 2.574, 9.67], [2.357, 2.89, 5.421], [8.013, 9.405, 9.749], [7.439, 6.194, 11.098], [6.804, 4.389, 6.133], [1.279, 2.704, 11.214], [1.598, 4.3, 7.43], [4.251, 8.96, 11.686], [5.981, 8.136, 6.17], [9.25, 10.338, 11.806], [1.528, 5.65, 5.219], [5.126, 10.282, 11.285], [9.491, 1.085, 6.34], [6.121, 3.901, 9.206], [8.904, 10.156, 5.888], [3.611, 9.394, 7.666], [0.962, 7.053, 5.901], [10.05, 1.245, 17.523], [10.248, 8.02, 9.848], [7.895, 6.786, 9.589], [0.736, 0.063, 9.823], [6.48, 5.012, 10.301], [7.964, 9.41, 11.377], [3.891, 7.661, 10.726], [8.875, 8.168, 7.614], [4.966, 9.235, 8.557], [0.256, 5.11, 7.933], [4.048, 6.24, 11.47], [10.299, 5.213, 11.142], [3.306, 9.262, 6.066], [0.936, 7.823, 10.916], [5.113, 10.41, 9.656], [8.444, 2.309, 6.12], [2.563, 6.658, 24.719], [2.554, 0.246, 21.199], [2.558, 1.409, 24.722], [4.234, 10.258, 19.228], [6.06, 9.098, 24.777], [1.996, 3.77, 15.069], [4.308, 1.448, 22.767], [6.095, 8.155, 17.609], [9.561, 5.287, 23.247], [4.311, 2.702, 24.351], [0.812, 7.95, 24.349], [9.529, 4.715, 18.864], [7.809, 7.951, 24.349], [2.026, 2.756, 17.62], [0.916, 6.795, 20.677], [9.598, 0.701, 20.955], [7.81, 1.451, 22.766], [0.811, 2.7, 24.35], [1.022, 1.655, 20.638], [2.561, 9.099, 24.781], [2.659, 7.976, 20.794], [0.812, 4.172, 22.961], [0.807, 1.45, 22.765], [2.561, 3.85, 24.779], [9.559, 6.655, 24.719], [7.808, 6.701, 22.764], [1.102, 0.328, 19.146], [2.36, 9.196, 19.203], [6.059, 6.658, 24.719], [9.561, 3.846, 24.772], [4.335, 4.936, 19.394], [2.563, 0.037, 23.252], [9.62, 10.056, 19.023], [6.06, 1.409, 24.722], [6.06, 5.287, 23.248], [0.352, 8.518, 19.814], [9.551, 5.912, 20.969], [7.629, 6.974, 20.659], [4.305, 1.253, 20.641], [7.81, 9.424, 22.961], [6.061, 0.038, 23.251], [9.561, 9.095, 24.772], [6.061, 3.849, 24.776], [7.673, 1.718, 20.666], [4.308, 6.699, 22.762], [7.725, 5.831, 19.092], [6.103, 5.511, 21.115], [2.872, 2.633, 20.271], [8.22, 3.486, 20.026], [4.31, 4.172, 22.962], [4.31, 7.949, 24.349], [5.786, 7.963, 20.374], [7.867, 3.822, 17.604], [7.811, 2.702, 24.35], [6.289, 9.576, 19.116], [6.312, 4.27, 19.094], [4.311, 9.422, 22.962], [2.498, 5.425, 21.123], [2.415, 4.204, 19.016], [4.251, 6.592, 20.623], [9.562, 0.037, 23.249], [0.814, 9.423, 22.963], [2.561, 5.287, 23.249], [7.81, 4.174, 22.96], [6.121, 0.2, 21.09], [9.916, 2.517, 15.075], [5.282, 2.85, 17.734], [9.714, 6.429, 17.362], [3.212, 5.164, 17.083], [9.561, 1.405, 24.722], [0.81, 6.698, 22.765], [0.996, 5.672, 19.008], [0.726, 2.092, 16.501], [9.98, 8.036, 14.956], [5.717, 1.717, 16.437], [8.348, 4.941, 14.956], [0.419, 3.348, 19.77], [5.839, 5.437, 17.289], [0.01, 7.82, 16.598], [3.721, 7.431, 18.664], [1.537, 0.849, 15.613], [8.351, 6.893, 13.862], [8.136, 8.733, 19.795], [1.43, 6.467, 15.429], [2.768, 1.232, 13.806], [8.647, 3.572, 15.928], [2.752, 5.329, 15.334], [4.848, 6.906, 17.286], [5.818, 2.626, 20.312], [5.965, 0.139, 17.181], [4.16, 7.23, 15.72], [7.223, 2.319, 15.542], [5.008, 3.784, 12.364], [10.221, 3.938, 17.011], [1.576, 8.522, 17.395], [4.033, 5.457, 13.944], [9.422, 9.112, 17.297], [4.438, 1.609, 15.286], [7.757, 0.592, 19.018]]}, "structure_after_r2SCAN": {"cell_angstrom": [10.5, 10.5, 30.0], "elements": "O O O O Si O O Si O O O Si O O Si O O Si O O O O O O O O O O Si O Si O Si O O Si O Si O O O O Si O Si O O Si O O Si Si Si O O Si O O O O O Si Si O Si Si O Si Si Si O O O O O O O O O O Hf Hf Hf Hf Hf O Hf O O Hf Hf O O O O O O O O Hf O O O Hf Hf O Hf O O Hf Hf O Hf O O Hf O O O O O O Hf O O Hf Hf Hf O O Hf Hf Hf O Hf O O O O O O O O O W O W O O O W O O Na O O Na W W W O O O O O O O O O O O", "tags": "010000101011000010001100101101100111011101101010101010001111111000110110212121212221211122121222221122121221111222212111122112112111222211111221111111111111111111111111111", "positions_angstrom": [[1.927, 1.31, 7.615], [6.667, 10.152, 11.859], [3.949, 4.829, 5.844], [0.362, 1.265, 5.494], [1.901, 1.433, 5.982], [4.692, 8.739, 5.36], [6.525, 6.173, 12.41], [2.369, 4.428, 5.974], [1.05, 1.329, 12.055], [0.579, 6.617, 7.418], [0.632, 6.515, 11.744], [5.075, 5.497, 12.524], [9.398, 4.539, 7.195], [5.057, 4.369, 8.045], [8.849, 8.543, 6.04], [2.846, 0.21, 5.468], [0.987, 9.099, 11.926], [0.757, 1.27, 8.732], [10.086, 7.746, 5.319], [2.122, 8.178, 5.839], [8.19, 7.908, 11.864], [8.837, 5.291, 11.567], [7.41, 8.107, 5.407], [7.438, 3.297, 8.42], [5.349, 2.745, 10.018], [5.612, 6.641, 6.654], [4.88, 7.866, 9.454], [2.406, 7.751, 10.203], [5.364, 5.053, 6.614], [0.546, 3.928, 11.857], [4.492, 2.727, 11.369], [6.166, 9.104, 7.478], [8.04, 3.655, 6.943], [2.919, 2.992, 11.178], [0.095, 5.149, 9.53], [8.799, 8.108, 9.186], [9.86, 1.13, 7.927], [0.356, 10.502, 11.41], [4.591, 1.184, 11.96], [0.823, 2.568, 9.683], [2.357, 2.89, 5.421], [8.069, 9.441, 9.753], [7.54, 6.175, 11.075], [6.804, 4.389, 6.133], [1.346, 2.699, 11.211], [1.598, 4.3, 7.43], [4.257, 9.028, 11.694], [5.981, 8.136, 6.17], [9.286, 10.435, 11.804], [1.528, 5.65, 5.219], [5.182, 10.315, 11.265], [9.491, 1.085, 6.34], [6.138, 3.914, 9.2], [8.904, 10.156, 5.888], [3.611, 9.394, 7.666], [0.962, 7.053, 5.901], [10.794, 1.869, 17.635], [10.31, 8.03, 9.778], [7.934, 6.82, 9.6], [0.772, 0.06, 9.821], [6.53, 5.024, 10.279], [8.048, 9.439, 11.384], [3.919, 7.709, 10.75], [8.875, 8.168, 7.614], [4.966, 9.235, 8.557], [0.256, 5.11, 7.933], [4.081, 6.302, 11.516], [10.37, 5.201, 11.132], [3.306, 9.262, 6.066], [0.955, 7.851, 10.877], [5.127, 10.43, 9.642], [8.444, 2.309, 6.12], [3.341, 7.293, 24.764], [3.334, 0.849, 21.25], [3.337, 2.044, 24.767], [5.005, 10.855, 19.258], [6.839, 9.733, 24.823], [2.549, 4.244, 15.348], [5.086, 2.083, 22.813], [6.749, 8.738, 17.602], [10.34, 5.922, 23.292], [5.089, 3.337, 24.397], [1.59, 8.585, 24.394], [10.279, 5.308, 18.89], [8.588, 8.586, 24.394], [2.768, 3.318, 17.772], [1.673, 7.402, 20.714], [10.368, 1.308, 21.006], [8.588, 2.086, 22.812], [1.589, 3.335, 24.395], [1.797, 2.258, 20.68], [3.34, 9.734, 24.826], [3.426, 8.583, 20.833], [1.591, 4.807, 23.006], [1.585, 2.085, 22.811], [3.339, 4.485, 24.824], [10.338, 7.29, 24.765], [8.586, 7.336, 22.81], [1.884, 0.919, 19.201], [3.131, 9.788, 19.235], [6.837, 7.292, 24.764], [10.339, 4.481, 24.818], [5.121, 5.548, 19.45], [3.341, 0.672, 23.298], [10.385, 10.672, 19.071], [6.839, 2.044, 24.767], [6.839, 5.922, 23.294], [1.12, 9.112, 19.847], [10.308, 6.535, 21.026], [8.394, 7.568, 20.692], [5.078, 1.843, 20.677], [8.589, 10.059, 23.007], [6.839, 0.672, 23.297], [10.34, 9.73, 24.818], [6.84, 4.484, 24.821], [8.432, 2.313, 20.699], [5.087, 7.334, 22.808], [8.469, 6.426, 19.128], [6.872, 6.142, 21.184], [3.644, 3.237, 20.361], [8.968, 4.076, 20.04], [5.089, 4.807, 23.007], [5.089, 8.584, 24.394], [6.546, 8.564, 20.376], [8.611, 4.425, 17.606], [8.589, 3.337, 24.395], [7.057, 10.157, 19.11], [7.074, 4.847, 19.086], [5.089, 10.057, 23.008], [3.269, 6.037, 21.164], [3.171, 4.811, 19.123], [5.031, 7.207, 20.659], [10.341, 0.672, 23.295], [1.593, 10.058, 23.008], [3.339, 5.922, 23.294], [8.588, 4.808, 23.006], [6.887, 0.809, 21.14], [10.666, 3.049, 15.159], [6.03, 3.432, 17.719], [10.432, 7.035, 17.415], [3.912, 5.719, 17.207], [10.339, 2.04, 24.767], [1.588, 7.333, 22.81], [1.747, 6.272, 19.058], [1.505, 2.677, 16.601], [10.767, 8.685, 15.01], [6.477, 2.29, 16.433], [9.204, 5.52, 14.936], [1.178, 3.965, 19.864], [6.569, 6.018, 17.295], [0.724, 8.441, 16.665], [4.441, 7.996, 18.694], [2.305, 1.374, 15.794], [9.614, 7.334, 13.578], [8.89, 9.322, 19.816], [2.051, 6.975, 15.526], [3.631, 0.824, 14.124], [9.416, 4.152, 15.94], [3.336, 5.802, 15.489], [5.536, 7.451, 17.291], [6.579, 3.213, 20.31], [6.797, 0.738, 17.206], [4.8, 7.7, 15.722], [7.945, 2.961, 15.524], [5.005, 3.873, 12.388], [10.963, 4.516, 17.08], [2.316, 9.118, 17.412], [4.472, 5.75, 14.026], [10.136, 9.73, 17.354], [5.178, 2.079, 15.315], [8.52, 1.185, 19.07]]}, "run_times": ["melt and quench of 2 cells with the learned potential PET-MAD, 64 runs (171 atoms): 2,325 to 6,696 s each on 4 vCPUs (AMD EPYC, Intel Xeon).", "r²SCAN relaxation, 127 runs (171 atoms): 141 to 1,203 s each on 16 vCPUs (AMD EPYC, Intel Xeon).", "HSE06 single point, 4 runs (171 atoms): 728 to 1,085 s each on 16 vCPUs (AMD EPYC, Intel Xeon)."]}